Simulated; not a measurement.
{"subject": "A step of wet etching: the Si–O bond of Si(NH₂)(OH)₂–OSiH₃, attacked in water by OH⁻ with N(CH₃)₄⁺, with 3 further water molecules", "context": "The cluster is a free molecule that stands for one site of silicon oxynitride, with no lattice to hold it. The etchant is met in concentrated TMAH. Clusters and etchants are crossed systematically, so this needn't be a workable etch, and one step's rate isn't a film's etch rate.", "cluster_smiles": "N[Si:1](O)(O)[O:2][SiH3]", "etchant_smiles": "[OH-:3].C[N+](C)(C)C", "numbered_atoms": "1 is the centre, 2 leaves it, and 3 or an atom like it attacks. Protons on N, O, S and halogens are free to move, so the names are of the starting forms.", "total_charge": 0, "method": {"search": "A learned potential (OrbMol-v2), with a correction for the solvent that we fitted to DFT, searched at random for the complexes, intermediates and saddles, with protons passing directly or by way of the other molecules. It kept only paths on which the named etchant breaks the named bond, though a water may bind the centre too, and which leave the cluster's other bonds whole. So an attack by another of the molecules, on another bond or on a capping group may be faster. Most of that search ran on a quicker network that we taught to copy the potential, which then refined the lowest. All structures are closed shells, so no path by way of radicals, or of the solid's own electrons and holes, was searched.", "structures_and_vibrations": "B3LYP-D4 in PySCF, in a C-PCM continuum of water with SMD's radii (but at least 2 Å for metals), then converged the lowest candidates, followed each saddle downhill to both its ends by relaxations in short steps, and gave the vibrations, by differences of its forces. Its basis is def2-SVP on H to F, and def2-TZVP on heavier atoms without the main groups' f functions, with diffuse functions on N, chalcogens and halogens. Every structure, vibration and energy here is from DFT or beyond. ", "energies": "Final energies are single points by PySCF, in the def2-TZVPD basis with density fitting, in SMD's continuum of water at 25 °C, with SMD18's radii for Br and I and at least 2 Å for each metal. Elements past Kr have def2's scalar-relativistic core potentials, and there is no other relativity, no spin–orbit coupling and no counterpoise correction. The second continuum is C-PCM, with 1.2 times the van der Waals radii (1.32 Å for H, and at least 2.4 Å for metals) and no surface tensions. The values in a vacuum are on the same structures. There most ions with two or more negative charges don't bind their last electrons, which only the basis holds in. CCSD(T) is a composite estimate of its basis limit in a vacuum, with ωB97M-V's solvation energy added: Hartree–Fock in quadruple zeta, MP2's correlation extrapolated from triple and quadruple zeta (both by PySCF), and Psi4's DLPNO-CCSD(T) less its local MP2 in triple zeta, with its normal cut-offs, but for a tight one on pairs and looser ones on triples. The bases are jun-cc-pV(n+d)Z for H, B to F and Al to Cl, cc-pwCVnZ for the d block, and aug-cc-pwCVnZ less its highest diffuse shell for the heavier p block, with core potentials from Cu on. The d block's outer cores and the heavier p block's d shells are correlated, and other cores are frozen. On 14 small reactions of ours, the local approximation was 0.014 eV (0.6% of their mean size) from canonical CCSD(T) on average, and at most 0.04 eV (3%), and bound every complex a little too weakly.", "charges_and_bond_orders": "Charges, Wiberg's bond orders (both in intrinsic atomic orbitals) and frontier levels are ωB97M-V's in SMD. Atoms are numbered by their lines in that point's own structure, and angles are in degrees.", "free_energies": "A free energy adds to each method's energy the zero-point and thermal terms of a rigid rotor and harmonic oscillator, with Grimme's free-rotor entropy for soft modes, at 1 mol/L. Each state is the lowest arrangement that was found for it, with no symmetry number or entropy of conformers, so values are for one bond. Changes of conformer and of hydrogen bonds, the moves of protons away from an intermediate's centre or within the reactants' and products' complexes, and a metal's uptake of water are all taken to be fast.", "barriers_and_rates": "The barrier is the largest rise in free energy along the path, from the separate reactants, their complex, or any intermediate that is reached before that rise's top. B3LYP-D4, with estimated thermal terms, judges which minima off the path are so reached. But where such a minimum seemed deep enough to raise the barrier, and its way in lay within about 30 kJ/mol of that top, ωB97M-V at 25 °C settles it for all methods. Every method's barrier is along the path that is lowest by ωB97M-V, which needn't be its own lowest. Rates are Eyring's, with no tunnelling or recrossing. The continuum is that of pure water at 25 °C at every temperature, which is a rough stand-in for a hot or concentrated bath, and its own entropy is counted in the energy. Bringing molecules together costs a gas's entropy here, so a barrier from the separate reactants probably grows too fast with temperature, by roughly 15 kJ/mol in 100 K, and these rates give no reliable activation energy."}, "known_errors": "These calculations missed their check against measurements, in every method. On 31 measured rates of molecules in water, ωB97M-V's barriers are 13 kJ/mol (17%) off on average, which is over a hundredfold in rate. It orders 49 of 53 clearly different pairs of molecules' rates rightly, but its differences are about as far off as the measured ones are large. Against 19 etch rates of Si, Ge and their compounds, each taken as one site's barrier, it's 27 kJ/mol (30%) off, and orders only 16 of 21 clear pairs rightly, so it doesn't predict selectivities. Its 22 activation energies are 30 kJ/mol (51%) too low on average. No molecule tested an oxidation, fluoride's attack on Si, or any bond of Si or Ge but Si–O, and nothing tested HfO₂, ZrO₂, a low-k film or any III–V compound but AlN. For Si–O bonds, ωB97M-V's barriers are 13 kJ/mol (19%) too high on average for four methylsiloxanes with H₃O⁺ and OH⁻, but 30 (30%) too low against six etch rates of silica. Water's own path also runs in such a bath, so a barrier above water's doesn't mean that this etchant slows the step. In our own tests, three new searches in place of the one, with an earlier and less thorough way of following them up, moved 102 barriers by 4 kJ/mol (6%) on average, 13 of them by over 10, and by at most 26. Converging and vibrating the structures again in a triple-zeta basis on every atom moved 21 smaller cases' barriers by 1.2 kJ/mol (1.4%) on average, and by at most 4. The forces leave out the grid's response. Adding it, on a finer grid, moved 34 structures' free energies by 0.3 kJ/mol on average (0.4% of a typical barrier), and by at most 3.", "separate_reactants": {"about": "The zero of every level is the cluster alone at 1 mol/L, and the etchant together with its waters at 1 mol/L, each in the continuum. That leaves out the coming together of C₄H₁₂N⁺ and OH⁻ from a dilute bath, whose free energy is +6 kJ/mol by ωB97M-V at 1 mol/L, from three waters round each.", "cluster": {"centre": "Si2", "centre's_charge": 1.91, "centre's_neighbours": [{"atoms": "Si2–O5", "group": "O(Si), which leaves", "length_ang": 1.635, "bond_order": 0.7, "charge": -1.03, "hydrogen_bonds_accepted": 0}, {"atoms": "Si2–N1", "group": "NH₂", "length_ang": 1.692, "bond_order": 0.83, "charge": -1.07, "hydrogen_bonds_accepted": 0, "angle_from_the_leaving_atom": 117}, {"atoms": "Si2–O3", "group": "OH", "length_ang": 1.646, "bond_order": 0.73, "charge": -0.92, "hydrogen_bonds_accepted": 0, "angle_from_the_leaving_atom": 103}, {"atoms": "Si2–O4", "group": "OH", "length_ang": 1.642, "bond_order": 0.74, "charge": -0.92, "hydrogen_bonds_accepted": 0, "angle_from_the_leaving_atom": 107}], "highest_filled_eV": -10.074, "lowest_empty_eV": 0.682}, "etchant_with_its_waters": {"molecules": "C₄H₁₂N⁺ + OH⁻ + 3 H₂O", "highest_filled_eV": -9.823}}, "mechanism": "associative: the centre takes a new group, and the bond breaks afterwards", "lowest_path_found": [{"point": "the reactants' complex", "molecules": "Si₂H₆NO₃⁻ + C₄H₁₂N⁺ + 4 H₂O", "free_energy_at_25_C_kJ_per_mol": {"ωB97M-V": -14.5, "PBE0-D3(BJ)": -18.7, "r²SCAN-D4": -19.6, "LC-ωPBE-D3(BJ)": -12.1, "ωB97M-V in C-PCM": -20.0}, "energy_without_thermal_terms_by_ωB97M-V_kJ_per_mol": -88.7, "centre": "Si2", "centre's_charge": 1.83, "centre's_neighbours": [{"atoms": "Si2–O5", "group": "O(Si), which leaves", "length_ang": 1.657, "bond_order": 0.67, "charge": -1.02, "hydrogen_bonds_accepted": 0}, {"atoms": "Si2–N1", "group": "NH₂", "length_ang": 1.746, "bond_order": 0.71, "charge": -1.02, "hydrogen_bonds_accepted": 1, "angle_from_the_leaving_atom": 110}, {"atoms": "Si2–O3", "group": "O", "length_ang": 1.586, "bond_order": 0.96, "charge": -1.08, "hydrogen_bonds_accepted": 2, "angle_from_the_leaving_atom": 113}, {"atoms": "Si2–O4", "group": "OH", "length_ang": 1.656, "bond_order": 0.72, "charge": -0.94, "hydrogen_bonds_accepted": 0, "angle_from_the_leaving_atom": 102}]}, {"point": "saddle 1", "what": "Between the two ends of its descents, Si2–O7 forms.", "unstable_mode_per_cm": "171i", "that_mode_mostly_changes": ["Si2–O7"], "free_energy_at_25_C_kJ_per_mol": {"ωB97M-V": 36.1, "PBE0-D3(BJ)": 40.7, "r²SCAN-D4": 34.7, "LC-ωPBE-D3(BJ)": 42.1, "ωB97M-V in C-PCM": 25.7}, "energy_without_thermal_terms_by_ωB97M-V_kJ_per_mol": -33.9, "centre": "Si2", "centre's_charge": 1.84, "centre's_neighbours": [{"atoms": "Si2–O5", "group": "O(Si), which leaves", "length_ang": 1.673, "bond_order": 0.64, "charge": -1.03, "hydrogen_bonds_accepted": 0}, {"atoms": "Si2–N1", "group": "NH₂", "length_ang": 1.729, "bond_order": 0.76, "charge": -1.02, "hydrogen_bonds_accepted": 1, "angle_from_the_leaving_atom": 99}, {"atoms": "Si2–O3", "group": "OH", "length_ang": 1.662, "bond_order": 0.72, "charge": -0.92, "hydrogen_bonds_accepted": 0, "angle_from_the_leaving_atom": 99}, {"atoms": "Si2–O4", "group": "OH", "length_ang": 1.651, "bond_order": 0.73, "charge": -0.92, "hydrogen_bonds_accepted": 0, "angle_from_the_leaving_atom": 100}, {"atoms": "Si2–O7", "group": "OH", "length_ang": 2.416, "bond_order": 0.2, "charge": -0.91, "hydrogen_bonds_accepted": 2, "angle_from_the_leaving_atom": 178}]}, {"point": "intermediate 1", "what": "an adduct", "molecules": "Si₂H₈NO₄⁻ + C₄H₁₂N⁺ + 3 H₂O", "free_energy_at_25_C_kJ_per_mol": {"ωB97M-V": 2.8, "PBE0-D3(BJ)": 6.3, "r²SCAN-D4": 2.7, "LC-ωPBE-D3(BJ)": 7.2, "ωB97M-V in C-PCM": -1.4}, "energy_without_thermal_terms_by_ωB97M-V_kJ_per_mol": -84.4, "centre": "Si2", "centre's_charge": 1.81, "centre's_neighbours": [{"atoms": "Si2–O5", "group": "O(Si), which leaves", "length_ang": 1.77, "bond_order": 0.53, "charge": -1.04, "hydrogen_bonds_accepted": 0}, {"atoms": "Si2–N1", "group": "NH₂", "length_ang": 1.76, "bond_order": 0.71, "charge": -1.0, "hydrogen_bonds_accepted": 1, "angle_from_the_leaving_atom": 91}, {"atoms": "Si2–O3", "group": "OH", "length_ang": 1.789, "bond_order": 0.54, "charge": -0.91, "hydrogen_bonds_accepted": 1, "angle_from_the_leaving_atom": 177}, {"atoms": "Si2–O4", "group": "OH", "length_ang": 1.708, "bond_order": 0.65, "charge": -0.88, "hydrogen_bonds_accepted": 1, "angle_from_the_leaving_atom": 89}, {"atoms": "Si2–O7", "group": "OH", "length_ang": 1.701, "bond_order": 0.67, "charge": -0.92, "hydrogen_bonds_accepted": 0, "angle_from_the_leaving_atom": 90}], "imaginary_modes_counted_as_real_per_cm": ["15i"]}, {"point": "saddle 2", "what": "Between the two ends of its descents, H39 moves from O7 to N1.", "unstable_mode_per_cm": "608i", "that_mode_mostly_changes": ["N1–H39", "O7–H39"], "free_energy_at_25_C_kJ_per_mol": {"ωB97M-V": 16.2, "PBE0-D3(BJ)": 15.0, "r²SCAN-D4": 8.1, "LC-ωPBE-D3(BJ)": 19.5, "ωB97M-V in C-PCM": 9.3}, "energy_without_thermal_terms_by_ωB97M-V_kJ_per_mol": -64.7, "centre": "Si2", "centre's_charge": 1.82, "centre's_neighbours": [{"atoms": "Si2–O5", "group": "O(Si), which leaves", "length_ang": 1.791, "bond_order": 0.53, "charge": -1.04, "hydrogen_bonds_accepted": 0}, {"atoms": "Si2–N1", "group": "NH₂", "length_ang": 1.87, "bond_order": 0.56, "charge": -0.92, "hydrogen_bonds_accepted": 1, "angle_from_the_leaving_atom": 177}, {"atoms": "Si2–O3", "group": "OH", "length_ang": 1.704, "bond_order": 0.65, "charge": -0.89, "hydrogen_bonds_accepted": 1, "angle_from_the_leaving_atom": 89}, {"atoms": "Si2–O4", "group": "OH", "length_ang": 1.7, "bond_order": 0.68, "charge": -0.93, "hydrogen_bonds_accepted": 0, "angle_from_the_leaving_atom": 90}, {"atoms": "Si2–O14", "group": "OH", "length_ang": 1.681, "bond_order": 0.69, "charge": -0.93, "hydrogen_bonds_accepted": 0, "angle_from_the_leaving_atom": 90}], "other_changing_bonds": [{"atoms": "N1–H39", "length_ang": 1.392, "bond_order": 0.36}, {"atoms": "O7–H39", "length_ang": 1.146, "bond_order": 0.5}]}, {"point": "intermediate 2", "what": "an adduct", "molecules": "Si₂H₉NO₄ + C₄H₁₂N⁺ + OH⁻ + 2 H₂O", "free_energy_at_25_C_kJ_per_mol": {"ωB97M-V": -3.6, "PBE0-D3(BJ)": -2.7, "r²SCAN-D4": -9.5, "LC-ωPBE-D3(BJ)": -1.2, "ωB97M-V in C-PCM": -6.6}, "energy_without_thermal_terms_by_ωB97M-V_kJ_per_mol": -91.7, "centre": "Si2", "centre's_charge": 1.84, "centre's_neighbours": [{"atoms": "Si2–O5", "group": "O(Si), which leaves", "length_ang": 1.744, "bond_order": 0.57, "charge": -1.04, "hydrogen_bonds_accepted": 0}, {"atoms": "Si2–N1", "group": "NH₃", "length_ang": 1.979, "bond_order": 0.43, "charge": -0.77, "hydrogen_bonds_accepted": 0, "angle_from_the_leaving_atom": 176}, {"atoms": "Si2–O3", "group": "OH", "length_ang": 1.688, "bond_order": 0.67, "charge": -0.89, "hydrogen_bonds_accepted": 1, "angle_from_the_leaving_atom": 93}, {"atoms": "Si2–O4", "group": "OH", "length_ang": 1.66, "bond_order": 0.72, "charge": -0.93, "hydrogen_bonds_accepted": 0, "angle_from_the_leaving_atom": 93}, {"atoms": "Si2–O14", "group": "OH", "length_ang": 1.684, "bond_order": 0.69, "charge": -0.93, "hydrogen_bonds_accepted": 0, "angle_from_the_leaving_atom": 93}]}, {"point": "saddle 3", "what": "Between the two ends of its descents, H19 moves from O4 to O15.", "unstable_mode_per_cm": "804i", "that_mode_mostly_changes": ["O15–H19", "O4–H19"], "free_energy_at_25_C_kJ_per_mol": {"ωB97M-V": -8.4, "PBE0-D3(BJ)": -6.8, "r²SCAN-D4": -16.9, "LC-ωPBE-D3(BJ)": -6.3, "ωB97M-V in C-PCM": -7.4}, "energy_without_thermal_terms_by_ωB97M-V_kJ_per_mol": -85.7, "note": "By ωB97M-V, with the thermal terms, it lies under a neighbouring minimum, and so is no barrier from that side.", "centre": "Si2", "centre's_charge": 1.82, "centre's_neighbours": [{"atoms": "Si2–O5", "group": "O(Si), which leaves", "length_ang": 1.759, "bond_order": 0.56, "charge": -1.04, "hydrogen_bonds_accepted": 0}, {"atoms": "Si2–N1", "group": "NH₃", "length_ang": 2.037, "bond_order": 0.38, "charge": -0.76, "hydrogen_bonds_accepted": 0, "angle_from_the_leaving_atom": 172}, {"atoms": "Si2–O3", "group": "OH", "length_ang": 1.697, "bond_order": 0.65, "charge": -0.89, "hydrogen_bonds_accepted": 1, "angle_from_the_leaving_atom": 92}, {"atoms": "Si2–O4", "group": "OH", "length_ang": 1.621, "bond_order": 0.84, "charge": -1.04, "hydrogen_bonds_accepted": 0, "angle_from_the_leaving_atom": 97}, {"atoms": "Si2–O14", "group": "OH", "length_ang": 1.692, "bond_order": 0.68, "charge": -0.93, "hydrogen_bonds_accepted": 0, "angle_from_the_leaving_atom": 93}], "other_changing_bonds": [{"atoms": "O4–H19", "length_ang": 1.19, "bond_order": 0.45}, {"atoms": "O15–H19", "length_ang": 1.233, "bond_order": 0.41}]}, {"point": "intermediate 3", "what": "an adduct", "molecules": "Si₂H₈NO₄⁻ + C₄H₁₂N⁺ + 3 H₂O", "free_energy_at_25_C_kJ_per_mol": {"ωB97M-V": -14.1, "PBE0-D3(BJ)": -10.0, "r²SCAN-D4": -17.2, "LC-ωPBE-D3(BJ)": -11.6, "ωB97M-V in C-PCM": -9.7}, "energy_without_thermal_terms_by_ωB97M-V_kJ_per_mol": -98.6, "centre": "Si2", "centre's_charge": 1.81, "centre's_neighbours": [{"atoms": "Si2–O5", "group": "O(Si), which leaves", "length_ang": 1.765, "bond_order": 0.55, "charge": -1.04, "hydrogen_bonds_accepted": 0}, {"atoms": "Si2–N1", "group": "NH₃", "length_ang": 2.061, "bond_order": 0.35, "charge": -0.76, "hydrogen_bonds_accepted": 0, "angle_from_the_leaving_atom": 171}, {"atoms": "Si2–O3", "group": "O", "length_ang": 1.611, "bond_order": 0.87, "charge": -1.08, "hydrogen_bonds_accepted": 2, "angle_from_the_leaving_atom": 99}, {"atoms": "Si2–O4", "group": "OH", "length_ang": 1.694, "bond_order": 0.68, "charge": -0.93, "hydrogen_bonds_accepted": 0, "angle_from_the_leaving_atom": 93}, {"atoms": "Si2–O7", "group": "OH", "length_ang": 1.702, "bond_order": 0.64, "charge": -0.89, "hydrogen_bonds_accepted": 1, "angle_from_the_leaving_atom": 92}]}, {"point": "saddle 4", "what": "Between the two ends of its descents, Si2–O5 breaks.", "unstable_mode_per_cm": "122i", "that_mode_mostly_changes": ["Si2–O5"], "free_energy_at_25_C_kJ_per_mol": {"ωB97M-V": 27.7, "PBE0-D3(BJ)": 29.9, "r²SCAN-D4": 21.0, "LC-ωPBE-D3(BJ)": 32.0, "ωB97M-V in C-PCM": 27.7}, "energy_without_thermal_terms_by_ωB97M-V_kJ_per_mol": -46.5, "centre": "Si2", "centre's_charge": 1.82, "centre's_neighbours": [{"atoms": "Si2–O5", "group": "O(Si), which leaves", "length_ang": 2.464, "bond_order": 0.17, "charge": -1.06, "hydrogen_bonds_accepted": 1}, {"atoms": "Si2–N1", "group": "NH₃", "length_ang": 1.903, "bond_order": 0.46, "charge": -0.77, "hydrogen_bonds_accepted": 0, "angle_from_the_leaving_atom": 167}, {"atoms": "Si2–O3", "group": "O", "length_ang": 1.577, "bond_order": 0.98, "charge": -1.07, "hydrogen_bonds_accepted": 2, "angle_from_the_leaving_atom": 91}, {"atoms": "Si2–O4", "group": "OH", "length_ang": 1.659, "bond_order": 0.72, "charge": -0.93, "hydrogen_bonds_accepted": 0, "angle_from_the_leaving_atom": 76}, {"atoms": "Si2–O7", "group": "OH", "length_ang": 1.644, "bond_order": 0.75, "charge": -0.93, "hydrogen_bonds_accepted": 0, "angle_from_the_leaving_atom": 85}], "other_imaginary_modes_counted_as_real_per_cm": ["14i"]}, {"point": "the products' complex", "molecules": "SiH₅NO₃ + C₄H₁₂N⁺ + SiH₃O⁻ + 3 H₂O", "free_energy_at_25_C_kJ_per_mol": {"ωB97M-V": -14.8, "PBE0-D3(BJ)": -21.4, "r²SCAN-D4": -25.5, "LC-ωPBE-D3(BJ)": -10.9, "ωB97M-V in C-PCM": -25.8}, "energy_without_thermal_terms_by_ωB97M-V_kJ_per_mol": -92.0, "centre": "Si2", "centre's_charge": 1.88, "centre's_neighbours": [{"atoms": "Si2–O5", "group": "O(Si), which leaves", "length_ang": 3.533, "bond_order": 0, "charge": -1.04, "hydrogen_bonds_accepted": 3}, {"atoms": "Si2–N1", "group": "NH₂", "length_ang": 1.727, "bond_order": 0.76, "charge": -1.04, "hydrogen_bonds_accepted": 1}, {"atoms": "Si2–O3", "group": "OH", "length_ang": 1.626, "bond_order": 0.78, "charge": -0.96, "hydrogen_bonds_accepted": 0}, {"atoms": "Si2–O4", "group": "OH", "length_ang": 1.651, "bond_order": 0.73, "charge": -0.92, "hydrogen_bonds_accepted": 0}, {"atoms": "Si2–O7", "group": "OH", "length_ang": 1.637, "bond_order": 0.76, "charge": -0.95, "hydrogen_bonds_accepted": 0}]}], "barrier": {"at_25_C_kJ_per_mol": {"ωB97M-V": 50.6, "PBE0-D3(BJ)": 59.3, "r²SCAN-D4": 54.3, "LC-ωPBE-D3(BJ)": 54.2, "ωB97M-V in C-PCM": 47.7}, "range_over_the_methods_kJ_per_mol": 11.6, "that_range_as_percent_of_ωB97M-V's_barrier": 23, "by_ωB97M-V_it_runs": "from the reactants' complex to saddle 1", "its_parts_by_ωB97M-V_kJ_per_mol": {"energy_in_a_vacuum": 39.2, "the_continuum": 15.6, "zero_point_energy": -5.4, "thermal_enthalpy": -1.2, "minus_T_times_entropy": 2.4}, "the_same_rise_by_the_structures'_B3LYP-D4_kJ_per_mol": 65.2}, "rates": [{"celsius": 25, "barrier_by_ωB97M-V_kJ_per_mol": 50.6, "log10_of_the_rate_per_second_with_1_mol_per_L_of_etchant_with_its_parts_together": {"ωB97M-V": 3.9, "PBE0-D3(BJ)": 2.4, "r²SCAN-D4": 3.3, "LC-ωPBE-D3(BJ)": 3.3, "ωB97M-V in C-PCM": 4.4}}, {"celsius": 80, "barrier_by_ωB97M-V_kJ_per_mol": 51.0, "log10_of_the_rate_per_second_with_1_mol_per_L_of_etchant_with_its_parts_together": {"ωB97M-V": 5.3, "PBE0-D3(BJ)": 4.0, "r²SCAN-D4": 4.8, "LC-ωPBE-D3(BJ)": 4.8, "ωB97M-V in C-PCM": 5.8}}], "another_path": {"mechanism": "associative: the centre takes a new group, and the bond breaks afterwards", "points": ["the reactants' complex", {"point": "saddle 5", "what": "Between the two ends of its descents, Si2–O7 forms, H19 moves from O14 to O4 and H41 moves from O7 to O14.", "unstable_mode_per_cm": "166i", "that_mode_mostly_changes": ["Si2–O7"], "free_energy_at_25_C_kJ_per_mol": {"ωB97M-V": 49.6, "PBE0-D3(BJ)": 48.7, "r²SCAN-D4": 39.6, "LC-ωPBE-D3(BJ)": 50.2, "ωB97M-V in C-PCM": 51.5}, "energy_without_thermal_terms_by_ωB97M-V_kJ_per_mol": -28.3, "centre": "Si2", "centre's_charge": 1.81, "centre's_neighbours": [{"atoms": "Si2–O5", "group": "O(Si), which leaves", "length_ang": 1.658, "bond_order": 0.66, "charge": -1.03, "hydrogen_bonds_accepted": 0}, {"atoms": "Si2–N1", "group": "NH₃", "length_ang": 1.929, "bond_order": 0.45, "charge": -0.76, "hydrogen_bonds_accepted": 0, "angle_from_the_leaving_atom": 91}, {"atoms": "Si2–O3", "group": "O", "length_ang": 1.587, "bond_order": 0.96, "charge": -1.07, "hydrogen_bonds_accepted": 2, "angle_from_the_leaving_atom": 119}, {"atoms": "Si2–O4", "group": "OH", "length_ang": 1.638, "bond_order": 0.79, "charge": -0.97, "hydrogen_bonds_accepted": 0, "angle_from_the_leaving_atom": 116}, {"atoms": "Si2–O7", "group": "OH₂", "length_ang": 2.235, "bond_order": 0.24, "charge": -0.76, "hydrogen_bonds_accepted": 0, "angle_from_the_leaving_atom": 84}], "other_changing_bonds": [{"atoms": "O4–H19", "length_ang": 1.03, "bond_order": 0.64}, {"atoms": "O7–H41", "length_ang": 1.042, "bond_order": 0.63}, {"atoms": "O14–H19", "length_ang": 1.538, "bond_order": 0.2}, {"atoms": "O14–H41", "length_ang": 1.497, "bond_order": 0.23}], "other_imaginary_modes_counted_as_real_per_cm": ["19i"]}, "intermediate 3", "saddle 4", "the products' complex"], "barrier_at_25_C_kJ_per_mol": {"ωB97M-V": 64.0, "PBE0-D3(BJ)": 67.4, "r²SCAN-D4": 59.2, "LC-ωPBE-D3(BJ)": 62.3, "ωB97M-V in C-PCM": 71.5}}, "net_reaction": {"about": "That bond's reaction with the neutral reagent, between separate molecules in the continuum with no explicit water, each at 1 mol/L but for water, which is pure. Against eight measured equilibria, ωB97M-V's net reactions are 28 kJ/mol (109%) too favourable for the four in which HF replaces a borate's OH, and 6 (47%) off on average for the rest.", "smiles": "N[Si](O)(O)O[SiH3] + O >> N[Si](O)(O)O + O[SiH3]", "free_energy_at_25_C_kJ_per_mol": {"ωB97M-V": 5.2, "PBE0-D3(BJ)": 5.5, "r²SCAN-D4": 4.6, "LC-ωPBE-D3(BJ)": 6.9, "CCSD(T)": 7.3, "ωB97M-V in C-PCM": 5.9}, "energy_without_thermal_terms_by_ωB97M-V_kJ_per_mol": 19.2}, "starts_in_the_search": 9075, "series": ["Si–OSiH₃, with OH or NH₂ on the centre, in which what changes is the number of NH₂ groups on the centre", "Si(NH₂)(OH)₂–OSiH₃ with each etchant"], "structures_ang": {"the separate cluster": ["N 1.015 1.491 1.122", "Si -0.299 0.729 0.376", "O -1.072 -0.232 1.466", "O -1.220 1.950 -0.220", "O 0.027 -0.289 -0.861", "Si 0.320 -1.846 -1.307", "H 1.499 2.260 0.663", "H 1.644 0.965 1.724", "H -1.303 0.148 2.327", "H -1.840 1.751 -0.938", "H -0.870 -2.689 -1.037", "H 0.619 -1.855 -2.758", "H 1.481 -2.383 -0.555"], "the reactants' complex": ["N -1.011 3.535 0.310", "Si -0.298 1.941 0.296", "O -1.243 0.916 1.051", "O 0.009 1.592 -1.293", "O 1.233 2.001 0.930", "Si 2.183 1.703 2.228", "O -0.840 -0.257 3.359", "C 0.317 -2.044 -1.744", "N 1.298 -2.213 -0.623", "C 0.585 -2.072 0.689", "C 1.927 -3.571 -0.708", "C 2.361 -1.161 -0.730", "O -3.221 3.424 -1.396", "O -2.792 -0.668 -0.319", "O -2.419 1.005 -2.504", "H -1.355 3.847 1.219", "H -0.437 4.285 -0.081", "H -0.977 0.225 2.484", "H -0.794 1.378 -1.826", "H 1.597 2.288 3.461", "H 2.369 0.246 2.432", "H 3.508 2.324 1.982", "H -1.145 0.363 4.036", "H -0.460 -2.811 -1.645", "H -0.121 -1.043 -1.673", "H 0.852 -2.162 -2.694", "H -0.182 -2.853 0.752", "H 0.122 -1.080 0.732", "H 1.317 -2.188 1.496", "H 1.136 -4.326 -0.631", "H 2.638 -3.677 0.120", "H 2.445 -3.655 -1.670", "H 3.068 -1.296 0.097", "H 1.884 -0.178 -0.668", "H 2.871 -1.279 -1.693", "H -4.016 3.369 -0.844", "H -2.458 3.492 -0.748", "H -2.174 -0.080 0.231", "H -2.313 -1.501 -0.432", "H -2.641 0.340 -1.809", "H -2.821 1.844 -2.175"], "saddle 1": ["N 0.979 0.264 2.395", "Si -0.651 0.470 1.857", "O -1.858 0.855 2.932", "O -0.855 1.069 0.332", "O -1.050 -1.131 1.585", "Si -2.321 -2.153 1.544", "O -0.154 2.792 2.305", "C 1.287 -2.047 -0.914", "N 0.617 -1.644 -2.193", "C 1.095 -0.282 -2.601", "C -0.868 -1.610 -1.991", "C 0.954 -2.633 -3.266", "O 2.775 1.180 0.344", "O 0.898 3.274 0.056", "O -2.298 4.267 1.932", "H 1.208 -0.675 2.719", "H 1.357 0.953 3.041", "H -1.791 1.793 3.174", "H -0.369 1.885 0.101", "H -2.865 -2.392 2.906", "H -1.864 -3.447 0.981", "H -3.416 -1.622 0.689", "H 0.546 3.213 1.024", "H 1.039 -1.312 -0.143", "H 2.370 -2.074 -1.083", "H 0.918 -3.039 -0.627", "H 2.182 -0.322 -2.738", "H 0.599 -0.006 -3.539", "H 0.838 0.428 -1.807", "H -1.340 -1.312 -2.935", "H -1.201 -2.612 -1.698", "H -1.091 -0.882 -1.204", "H 2.042 -2.644 -3.402", "H 0.456 -2.325 -4.193", "H 0.598 -3.622 -2.952", "H 2.280 1.988 0.102", "H 2.185 0.764 1.021", "H 0.692 4.165 -0.261", "H 0.359 2.966 3.106", "H -1.469 3.712 2.096", "H -2.819 3.748 1.303"], "intermediate 1": ["N 1.689 -1.253 -1.399", "Si 0.609 -2.271 -0.453", "O 2.054 -2.994 0.317", "O 0.051 -1.814 1.096", "O -0.805 -1.479 -1.165", "Si -1.837 -1.794 -2.370", "O 0.071 -3.773 -1.043", "C -0.636 1.957 -0.998", "N -1.413 2.186 0.264", "C -0.552 1.865 1.448", "C -2.623 1.300 0.272", "C -1.844 3.620 0.334", "O 1.643 -0.919 3.152", "O 2.778 0.920 -0.080", "O 3.867 -1.245 1.380", "H 2.616 -1.634 -1.584", "H 1.303 -0.871 -2.259", "H 1.834 -3.537 1.087", "H -0.808 -1.373 1.039", "H -2.606 -0.558 -2.682", "H -2.827 -2.854 -2.027", "H -1.149 -2.217 -3.624", "H 0.700 -4.486 -0.865", "H 0.255 2.596 -0.978", "H -1.275 2.219 -1.849", "H -0.355 0.900 -1.046", "H -1.141 2.015 2.360", "H -0.224 0.823 1.369", "H 0.315 2.538 1.439", "H -3.239 1.546 -0.601", "H -3.180 1.480 1.198", "H -2.289 0.259 0.218", "H -2.406 3.771 1.264", "H -2.476 3.836 -0.535", "H -0.949 4.253 0.322", "H 2.517 -0.980 2.713", "H 1.030 -1.233 2.445", "H 3.254 -1.907 0.965", "H 2.280 0.181 -0.544", "H 3.639 -0.410 0.918", "H 2.127 1.334 0.504"], "saddle 2": ["N 1.633 1.682 2.179", "Si 0.064 0.686 2.390", "O 0.950 -0.694 1.929", "O 0.009 1.109 4.035", "O -1.383 -0.349 2.598", "Si -2.914 -0.223 2.076", "O 2.643 1.912 -0.138", "C 0.236 -1.916 -3.203", "N -0.558 -1.394 -2.045", "C -2.006 -1.318 -2.424", "C -0.396 -2.317 -0.874", "C -0.066 -0.026 -1.676", "O 3.082 -0.805 0.169", "O -0.788 1.631 1.291", "O 0.412 3.302 -0.633", "H 1.495 2.639 2.512", "H 2.374 1.303 2.774", "H 0.384 -1.479 1.909", "H -0.749 0.702 4.478", "H -3.696 -1.353 2.654", "H -3.581 1.037 2.511", "H -3.051 -0.315 0.597", "H 3.435 2.461 -0.042", "H -0.138 -2.914 -3.460", "H 1.290 -1.967 -2.907", "H 0.109 -1.230 -4.050", "H -2.351 -2.326 -2.686", "H -2.569 -0.933 -1.566", "H -2.106 -0.644 -3.282", "H -0.768 -3.308 -1.159", "H 0.668 -2.365 -0.615", "H -0.972 -1.916 -0.033", "H -0.201 0.636 -2.539", "H 0.993 -0.098 -1.409", "H -0.644 0.337 -0.819", "H 3.057 0.149 -0.079", "H 2.339 -0.860 0.812", "H -0.301 2.273 0.733", "H 2.202 1.803 0.915", "H 1.303 2.862 -0.549", "H 0.560 4.224 -0.374"], "intermediate 2": ["N -1.765 1.140 -2.483", "Si -2.329 0.733 -0.630", "O -1.154 1.861 -0.181", "O -1.954 -0.870 -0.838", "O -2.847 0.489 1.017", "Si -2.922 -0.815 1.989", "O 1.304 2.372 -1.481", "C 1.260 -0.945 0.307", "N 1.972 -0.486 1.544", "C 1.905 -1.562 2.586", "C 3.405 -0.193 1.217", "C 1.316 0.756 2.069", "O 0.928 0.369 -3.165", "O -3.835 1.301 -1.124", "O -0.311 -1.821 -2.768", "H -1.874 2.138 -2.679", "H -0.775 0.893 -2.716", "H -1.094 1.958 0.779", "H -1.405 -1.184 -1.601", "H -1.593 -1.442 2.220", "H -3.444 -0.373 3.310", "H -3.839 -1.865 1.469", "H 0.477 2.275 -0.966", "H 1.751 -1.854 -0.059", "H 1.316 -0.150 -0.444", "H 0.215 -1.149 0.561", "H 2.384 -2.463 2.186", "H 2.431 -1.213 3.482", "H 0.850 -1.759 2.813", "H 3.432 0.591 0.451", "H 3.909 0.145 2.130", "H 3.870 -1.112 0.840", "H 0.267 0.529 2.289", "H 1.383 1.535 1.302", "H 1.841 1.067 2.980", "H 1.227 1.630 -2.158", "H 1.079 0.571 -4.100", "H -4.484 1.279 -0.406", "H -2.355 0.651 -3.161", "H 0.224 -0.961 -2.996", "H -0.767 -2.066 -3.586"], "saddle 3": ["N -0.024 3.101 -1.152", "Si -1.365 1.970 -0.117", "O -0.188 2.025 1.104", "O -1.326 0.834 -1.273", "O -2.515 1.167 0.945", "Si -3.662 0.055 0.634", "O 2.582 2.219 0.831", "C -0.176 -2.518 -0.437", "N 0.665 -2.195 0.762", "C 1.417 -3.418 1.190", "C 1.633 -1.105 0.410", "C -0.215 -1.731 1.883", "O 2.753 1.309 -1.808", "O -2.343 3.340 -0.298", "O 0.510 0.414 -2.797", "H 0.199 3.978 -0.674", "H 0.862 2.617 -1.318", "H -0.465 1.536 1.891", "H -0.419 0.642 -2.018", "H -3.112 -1.289 0.323", "H -4.518 -0.084 1.844", "H -4.544 0.455 -0.499", "H 1.613 2.155 0.981", "H 0.486 -2.855 -1.243", "H -0.712 -1.611 -0.736", "H -0.882 -3.310 -0.163", "H 2.056 -3.743 0.360", "H 2.028 -3.163 2.065", "H 0.693 -4.201 1.444", "H 1.063 -0.223 0.107", "H 2.241 -0.881 1.293", "H 2.266 -1.454 -0.414", "H -0.923 -2.532 2.126", "H -0.750 -0.834 1.557", "H 0.418 -1.504 2.749", "H 2.690 1.903 -0.095", "H 3.097 1.940 -2.457", "H -3.185 3.247 0.170", "H -0.401 3.352 -2.069", "H 1.898 0.938 -2.216", "H 0.555 -0.548 -2.886"], "intermediate 3": ["N 0.091 1.161 -3.420", "Si -0.323 1.684 -1.470", "O -1.627 0.739 -1.495", "O -0.368 3.245 -2.126", "O -0.445 2.277 0.188", "Si -1.744 2.239 1.170", "O 1.220 1.027 -1.183", "C 2.449 -1.470 1.543", "N 1.136 -1.334 2.253", "C 1.034 0.036 2.853", "C 0.014 -1.541 1.280", "C 1.049 -2.363 3.340", "O -3.406 1.118 -3.361", "O -1.334 -1.790 -1.963", "O 1.453 -1.649 -2.028", "H 0.936 1.599 -3.796", "H 0.208 0.150 -3.516", "H -3.841 1.959 -3.159", "H -0.502 3.914 -1.440", "H -2.941 2.885 0.562", "H -2.135 0.870 1.595", "H -1.406 2.999 2.405", "H -0.686 1.428 -4.028", "H 2.503 -0.707 0.759", "H 3.255 -1.327 2.273", "H 2.504 -2.472 1.102", "H 0.071 0.118 3.372", "H 1.862 0.170 3.558", "H 1.094 0.774 2.045", "H -0.935 -1.444 1.818", "H 0.087 -0.781 0.497", "H 0.111 -2.542 0.846", "H 1.874 -2.197 4.043", "H 1.127 -3.357 2.885", "H 0.085 -2.250 3.849", "H -2.713 1.001 -2.629", "H 0.483 -1.817 -2.051", "H -1.755 -1.958 -2.818", "H 1.498 -0.724 -1.702", "H 1.473 1.119 -0.253", "H -1.460 -0.790 -1.794"], "saddle 4": ["N 0.406 0.727 -3.524", "Si -0.054 1.325 -1.778", "O -1.020 0.171 -1.307", "O -0.661 2.765 -2.332", "O -0.528 2.605 0.274", "Si -1.855 2.327 1.139", "O 1.511 1.363 -1.275", "C 1.574 -1.976 0.274", "N 0.907 -1.773 1.602", "C 1.068 -0.345 2.027", "C -0.552 -2.096 1.481", "C 1.535 -2.673 2.621", "O -3.611 0.325 -1.777", "O -0.894 -2.263 -2.321", "O 1.892 2.815 1.052", "H 1.041 1.364 -4.017", "H 0.865 -0.190 -3.500", "H -2.624 0.295 -1.589", "H -0.884 3.297 -1.544", "H -3.112 2.470 0.336", "H -1.921 0.969 1.759", "H -1.993 3.292 2.278", "H -0.425 0.618 -4.116", "H 1.105 -1.305 -0.452", "H 2.639 -1.739 0.382", "H 1.441 -3.022 -0.026", "H 0.587 -0.216 3.003", "H 2.139 -0.121 2.095", "H 0.591 0.298 1.281", "H -1.024 -1.939 2.457", "H -0.992 -1.430 0.731", "H -0.652 -3.143 1.171", "H 2.600 -2.422 2.700", "H 1.411 -3.712 2.293", "H 1.033 -2.514 3.583", "H -3.935 1.058 -1.233", "H 2.203 3.711 0.859", "H -1.501 -2.249 -3.074", "H 0.891 2.825 0.856", "H 1.734 1.843 -0.444", "H -0.936 -1.334 -1.942"], "the products' complex": ["N 1.287 3.000 -1.933", "Si 0.385 2.407 -0.586", "O 1.251 1.291 0.219", "O 0.068 3.549 0.564", "O 1.547 -0.888 -1.109", "Si 2.145 -2.269 -0.533", "O -1.043 1.845 -1.155", "C -1.429 -1.268 1.012", "N -1.316 -0.864 2.451", "C -2.343 -1.596 3.260", "C -1.542 0.613 2.574", "C 0.054 -1.203 2.956", "O 0.313 -0.051 -4.830", "O 2.362 0.616 -3.168", "O -0.813 -0.570 -2.290", "H 2.146 3.514 -1.729", "H 0.767 3.504 -2.652", "H 1.400 0.403 -0.263", "H -0.274 4.405 0.270", "H 2.758 -2.109 0.822", "H 3.214 -2.842 -1.410", "H 1.105 -3.337 -0.395", "H -1.024 0.961 -1.622", "H -1.279 -2.351 0.943", "H -2.427 -0.995 0.650", "H -0.659 -0.740 0.442", "H -2.160 -2.673 3.163", "H -3.337 -1.341 2.873", "H -2.250 -1.286 4.307", "H -1.455 0.892 3.631", "H -2.545 0.844 2.197", "H -0.782 1.128 1.978", "H 0.208 -2.283 2.846", "H 0.790 -0.651 2.359", "H 0.120 -0.911 4.011", "H 1.106 0.233 -4.302", "H -0.021 0.762 -5.240", "H 2.038 1.481 -2.813", "H 2.143 -0.018 -2.428", "H 0.058 -0.785 -1.843", "H -0.563 -0.423 -3.228"], "saddle 5": ["N -1.938 2.330 -0.550", "Si -0.874 1.084 -1.568", "O 0.501 1.315 -0.811", "O -1.278 1.815 -2.977", "O -1.850 -0.176 -1.112", "Si -2.252 -1.666 -1.673", "O 0.122 -0.457 -2.846", "C -0.511 -0.065 2.434", "N 0.635 -1.029 2.351", "C 0.525 -1.822 1.083", "C 0.597 -1.957 3.527", "C 1.927 -0.269 2.355", "O 2.579 -0.074 -1.452", "O -0.269 0.696 -5.048", "O 0.940 3.103 1.056", "H -1.957 2.093 0.446", "H -1.571 3.285 -0.616", "H 3.184 0.505 -1.937", "H -0.886 1.446 -3.855", "H -2.574 -1.642 -3.121", "H -1.201 -2.676 -1.414", "H -3.472 -2.074 -0.929", "H -2.912 2.363 -0.867", "H -0.421 0.503 3.368", "H -1.447 -0.635 2.420", "H -0.458 0.605 1.570", "H -0.415 -2.385 1.110", "H 1.379 -2.507 1.026", "H 0.530 -1.126 0.239", "H 0.681 -1.362 4.444", "H 1.438 -2.656 3.445", "H -0.355 -2.500 3.510", "H 2.753 -0.989 2.297", "H 1.941 0.399 1.488", "H 1.987 0.309 3.285", "H 1.810 0.523 -1.159", "H 0.708 2.675 1.892", "H 0.505 1.177 -5.376", "H 0.752 2.407 0.353", "H 1.060 -0.495 -2.574", "H 0.088 -0.071 -3.813"]}, "run_times": ["search by a learned potential (OrbMol-v2) plus a model of solvation (41 atoms): 1,255 s on 32 vCPUs (AMD EPYC).", "convergence of saddles, with the descents to their ends, by B3LYP-D4 in C-PCM water, in PySCF, 5 runs (41 atoms): 1,278 to 2,337 s each on 16 vCPUs (AMD EPYC, Intel Xeon).", "relaxation of the lowest candidates by B3LYP-D4 in C-PCM water, in PySCF, 5 runs (41 atoms): 808 to 1,382 s each on 16 vCPUs (AMD EPYC, Intel Xeon).", "vibrations by B3LYP-D4 in C-PCM water, in PySCF, 10 runs (41 atoms): 1,583 to 3,561 s each on 32 vCPUs (AMD EPYC, Intel Xeon).", "search by a learned potential (OrbMol-v2) plus a model of solvation, 2 runs (13 to 28 atoms): 108 to 2,044 s each on 16 vCPUs (AMD EPYC).", "relaxation of the lowest candidates by B3LYP-D4 in C-PCM water, in PySCF, 4 runs (3 to 13 atoms): 17 to 188 s each on 4 vCPUs (AMD EPYC).", "vibrations by B3LYP-D4 in C-PCM water, in PySCF, 4 runs (3 to 13 atoms): 7 to 245 s each on 4 vCPUs (AMD EPYC).", "relaxation of the lowest candidates by B3LYP-D4 in C-PCM water, in PySCF (28 atoms): 419 s on 8 vCPUs (AMD EPYC).", "vibrations by B3LYP-D4 in C-PCM water, in PySCF (28 atoms): 659 s on 16 vCPUs (AMD EPYC).", "search by a learned potential (OrbMol-v2) plus a model of solvation, 3 runs (3 to 10 atoms): 10 to 237 s each on 4 vCPUs (AMD EPYC).", "def2-TZVPD single points in PySCF, in four functionals in SMD water, and in ωB97M-V also in C-PCM and a vacuum, 10 runs (41 atoms): 1,465 to 2,247 s each on 8 vCPUs (AMD EPYC, Intel Xeon).", "def2-TZVPD single points in PySCF, in four functionals in SMD water, and in ωB97M-V also in C-PCM and a vacuum, 5 runs (3 to 28 atoms): 18 to 758 s each on 4 vCPUs (AMD EPYC)."]}